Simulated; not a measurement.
{"formula": "Cs2Co3RhF12", "space_group": "C2/m", "property": "Bader charges", "method": {"name": "r²SCAN+U (U = 2.3 eV on Co), with Bader's analysis of the density", "program": "our DFT code", "known_error": "In our tests on over 100 crystals, our DFT code's and VASP's mean charges of an element differed by 0.01 e in the median, and by about 0.3 e at most, in perchlorates, where our DFT code's match a calculation with all the electrons."}, "notes": ["Sites are numbered by element in the order of the structure's list, and are given only where an element's atoms differ by 0.05 e or more.", "A Bader charge is not an oxidation state: in a salt it's usually smaller, and in an alloy it also counts how the atoms share the space.", "Our own script averages the atoms' charges, and gives any maximum of the density on a bond between two like atoms of a non-metal or metalloid to those atoms.", "Electrons between the atoms, as in an electride, count as an atom's unless the density has a maximum there.", "The remaining notes are on the crystal's structure and ground state.", "r²SCAN+U can choose the wrong magnetic order, or give one to a crystal that really has none.", "With a U, an order of the d orbitals can distort a crystal far more than it really does."], "caution": "The crystal's structure or ground state is in some doubt; see the notes after the results.", "values": {"mean_charges_e": {"Cs": 0.95, "Co": 1.71, "Rh": 1.72, "F": -0.73}, "charges_of_unlike_sites_e": {"Co1": 1.76, "Co2": 1.69, "F1": -0.68, "F2": -0.77, "F3": -0.77, "F4": -0.69}, "mean_basin_volumes_Å3": {"Cs": 37.7, "Co": 8.3, "Rh": 11.8, "F": 14.2}}, "structure": {"cell": {"a": 12.696, "b": 7.328, "c": 7.405, "beta": 125.09}, "sites": [["Cs", "4i", 0.3789, 0, 0.64], ["Co", "2a", 0, 0, 0], ["Co", "4e", 0.25, 0.25, 0], ["Rh", "2c", 0, 0, 0.5], ["F", "4i", 0.0702, 0, 0.3222], ["F", "4i", 0.3165, 0, 0.0632], ["F", "8j", 0.1233, 0.1936, 0.0676], ["F", "8j", 0.125, 0.1969, 0.6719]], "relaxed_in": "r²SCAN+U (U = 2.3 eV on Co)", "starting_structure": "a calculated one from the Alexandria database"}, "ground_state": {"method": "r²SCAN+U", "program": "our DFT code", "energy_above_hull_meV_per_atom": 7, "magnetic_order": "ferrimagnetic", "kind_of_order_is_decided_in_this_method": false}, "notes_on_the_results": {"notes": ["The remaining notes are on the crystal's structure and ground state.", "The crystal's structure is within 0.1 Å of space group R-3m.", "The crystal's relaxation began in space group R-3m with 18 atoms in the primitive cell, and didn't keep that symmetry.", "The magnetic order is undecided, since the lowest states are too close to rank with confidence.", "The ground state's Fermi level lies about 0.2 eV below a gap of about 2.0 eV, with 1 hole between them for every 18 atoms.", "The crystal comes out as a metal with its U, which suits insulators: a U favours moments, and an order of charges or orbitals that would open a gap can be missed."]}, "run_times": {"this_property": ["Our DFT code, r²SCAN+U single point with Bader charges (18 atoms, 384 k-points, spin-polarised): 3.8 min on 16 vCPUs (Intel Xeon)."]}}